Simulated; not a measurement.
{"material": "amorphous Hf₂Si₂O₅N₂", "defect": "Sn in place of Si", "method": "These results are calculated by density functional theory, in the hybrid HSE06 unless a key names another functional. The film is modelled by 6 periodic cells, with no surface, which were chosen from 12 for a low energy, a wide gap and few dangling bonds. First the learned potential PET-MAD-S 1.6 quenched them from the melt at about 70 K/ps, with springs to keep hot anions from pairing. r²SCAN then aged each by keeping whichever of over 100 local disturbances lowered it, and r²SCAN+rVV10 relaxed it to zero stress. Plain r²SCAN then relaxed its atoms once more. Each site is a random Si atom of a cell. The film only relaxes about the defect, and isn't melted or annealed with it, so an impurity that was there during growth may be bonded otherwise. Our plane-wave PAW DFT code relaxed each charge at fixed volume and spin, first in r²SCAN (500 eV) from distorted starts and from the neighbouring charges' structures, and then in HSE06 (450 eV) from the best of those, at Γ. Spin–orbit coupling and zero-point motion are left out. Charged cells have Kumagai and Oba's correction, and vertical levels that of Gake et al., both in our own code, with the film's dielectric constants from perturbation theory in r²SCAN, at Γ in one to three of its cells.", "known_error": "In our tests, mostly on vacancies, H and main-group guests in oxides and nitrides, a site's thermodynamic level in HSE06 moved by 0.05 eV in VASP at the same structures (root mean square), by 0.2 in a cell four times as large, and by 0.2 with 60% more starts, which moved a mean of six sites by 0.1. Most hardly moved, and a few by 1 eV or more. Those starts moved HSE06's vertical levels by 0.4 eV, and formation energies in both HSE06 and r²SCAN by 0.2, apart from two sites in Si₃N₄. Where we compared them, HSE06's gaps of such cells lay from about 1.5 eV under measured ones (SiO₂ and AlN) to about 1 over (Nb₂O₅), so whether a level near an edge is in a real film's gap isn't settled.", "check_against_measurements": "We found no measured level of an identified defect in an amorphous nitride. In HSE06, eleven vertical levels in amorphous oxides were 0.9 eV from measured absorption, photoemission and detrapping energies (root mean square), which misses our bar of 0.6, though an absorption also has the attraction that these leave out. The error in a change was 1.2 eV, against 2.1 for predicting none. HSE06's thermodynamic levels in two silicate glasses failed against redox potentials in melts: under 80% of pairs were in order, and changes were worse than predicting none. A melt compensates each charge and these cells don't, and the errors follow the defect's charge, by about 1 eV for each unit.", "definitions": "A level is the Fermi level at which two relaxed charges are equal in energy, whatever barrier lies between them. A vertical level keeps the atoms of its first charge, and has no attraction between electron and hole. Each method's edges are its own highest filled and lowest empty levels of the same cell with nothing added. They can be tail states, and they and the film's own traps can lie on the miscoordinated atoms that a fast quench leaves. U is the level at which a charge gains an electron less that at which it loses one. It is given only at sites where every carrier is on or beside the defect, and the spin on the Sn changes in both steps with no bond between anions made or broken, so its mean needn't be the difference of the mean levels. A carrier counts as spread if under about half of it lies in a sphere of 15 atoms' volume. So small a cell can't hold a shallow, hydrogen-like state. A state with no unpaired electron is spin-restricted. Each method has its own state of each charge, which is the lowest that it found, except that one with a spread carrier has to be 0.7 eV lower to count, and one with a carrier trapped elsewhere 0.5 eV. Charges that weren't tried can be lower, as the film itself can trap further carriers. A bond is any contact within 0.45 Å of the covalent radii's sum that no third atom bridges at over 80°. Formation energies have the Fermi level at the method's own valence edge, and exchange atoms with grey Sn and Si. They leave out what the glass itself gained, where undoing the defect shows a gain. If the Sn held all the change, its formal valence would be the charge plus 4. An atom's spin or share is that in its Voronoi cell.", "charges_tried": ["+1", "0", "−1", "−2"], "site": "2 of 6", "place_angstrom": [8.82, 6.91, 10.03], "bonds_of_the_Si_that_was_there_in_r2scan": "O at 1.63, O at 1.68, N at 1.69, N at 1.72 Å", "the_host_cells_atoms_by_number_of_bonds_in_r2scan": {"Hf": {"5": 5, "6": 8, "7": 7}, "N": {"3": 13, "4": 7}, "O": {"2": 19, "3": 27, "4": 4}, "Si": {"4": 20}}, "structure_before_relaxing_made_from_the_r2scan_host": {"lattice_angstrom": [[11.455, 0.449, -0.121], [0.453, 11.034, -0.232], [-0.119, -0.224, 11.105]], "positions_angstrom": {"Hf1": [3.42, 9.98, 8.93], "Hf2": [8.61, 2.33, 2.65], "Hf3": [7.91, 3.06, 6.14], "Hf4": [0.25, 1.92, 4.17], "Hf5": [-0.2, 7.0, 1.95], "Hf6": [10.84, 3.93, 0.81], "Hf7": [9.55, 0.52, 7.88], "Hf8": [0.76, 9.98, 2.59], "Hf9": [3.11, 8.39, 0.63], "Hf10": [9.37, 10.28, 3.95], "Hf11": [5.69, 11.09, 10.83], "Hf12": [2.98, 0.39, 5.94], "Hf13": [1.41, 6.32, 4.52], "Hf14": [5.5, 1.24, 3.21], "Hf15": [6.29, 0.53, 7.94], "Hf16": [3.27, 5.1, 10.76], "Hf17": [2.29, 0.94, 0.86], "Hf18": [9.76, 4.88, 4.41], "Hf19": [0.36, 7.86, 10.0], "Hf20": [6.05, 4.34, 3.21], "N21": [8.46, 10.96, 8.68], "N22": [3.08, 7.4, 5.21], "N23": [2.16, 9.98, 4.39], "N24": [2.19, 0.65, 9.81], "N25": [6.29, 5.25, 1.44], "N26": [8.78, 5.88, 8.66], "N27": [7.44, 10.06, -0.13], "N28": [10.71, 1.06, 9.57], "N29": [4.09, 0.1, 4.29], "N30": [2.78, 10.25, 1.85], "N31": [2.93, 9.82, 6.92], "N32": [2.13, 4.4, 4.07], "N33": [8.01, 3.86, 4.06], "N34": [10.63, 3.36, 5.56], "N35": [4.58, 7.02, 0.16], "N36": [9.26, 3.08, 7.87], "N37": [-0.98, 0.41, 3.71], "N38": [7.49, 3.8, 10.07], "N39": [7.73, 6.61, -0.03], "N40": [6.3, 3.1, 7.65], "O41": [0.54, 2.04, 8.01], "O42": [11.2, 4.92, 7.79], "O43": [0.82, 2.33, 11.0], "O44": [6.53, 8.11, 1.75], "O45": [3.91, 3.89, 6.26], "O46": [6.66, 2.59, 2.12], "O47": [4.42, 1.39, 6.95], "O48": [11.1, 9.52, 8.19], "O49": [9.49, 1.88, 0.83], "O50": [5.96, 2.63, 5.14], "O51": [1.79, 2.24, 2.57], "O52": [4.78, 4.09, 9.86], "O53": [4.21, 9.72, 10.9], "O54": [8.69, 5.34, 6.08], "O55": [2.98, 4.32, 1.33], "O56": [10.85, 6.48, 3.82], "O57": [11.58, 5.56, 1.39], "O58": [7.63, 0.85, 3.7], "O59": [8.05, 1.13, 6.52], "O60": [10.55, 3.53, 2.95], "O61": [0.82, 8.05, 5.99], "O62": [8.17, 8.98, 4.8], "O63": [8.71, 8.35, 9.28], "O64": [10.08, 4.25, 10.18], "O65": [1.64, 4.99, 6.46], "O66": [6.53, 10.06, 6.5], "O67": [4.14, 8.42, 3.0], "O68": [2.09, 8.86, 9.95], "O69": [10.26, 7.17, 10.86], "O70": [8.84, 4.33, 1.4], "O71": [5.84, 1.65, 9.82], "O72": [10.96, 9.1, 3.27], "O73": [1.96, 2.2, 5.59], "O74": [1.64, 7.04, 2.75], "O75": [5.02, 5.92, 3.86], "O76": [0.81, 6.73, 8.41], "O77": [0.7, 11.24, 0.86], "O78": [10.0, 7.54, 6.67], "O79": [10.16, 10.33, -0.39], "O80": [4.31, 3.11, 3.25], "O81": [2.22, 4.58, 9.08], "O82": [7.4, 7.52, 6.89], "O83": [6.23, 10.66, 1.88], "O84": [4.2, 1.37, 1.28], "O85": [5.68, 8.14, 5.05], "O86": [5.38, 10.52, 8.83], "O87": [10.32, 10.22, 5.98], "O88": [8.74, 9.53, 2.18], "O89": [1.95, 6.81, -0.15], "O90": [0.68, 8.61, 1.0], "Si91": [4.51, 7.39, 4.28], "Si92": [2.3, 8.82, 5.71], "Si93": [6.16, 6.86, 0.78], "Si94": [6.97, 8.68, 5.82], "Si95": [10.39, 0.79, 0.0], "Si96": [8.6, 9.83, 9.92], "Si97": [7.32, 9.5, 1.47], "Si98": [8.88, 4.2, 9.13], "Si99": [0.72, 1.46, 9.56], "Si100": [10.81, 3.46, 7.26], "Si101": [5.08, 2.83, 6.51], "Si102": [8.71, 6.62, 7.13], "Si103": [3.57, 9.97, 3.29], "Si104": [2.44, 3.81, 5.62], "Si105": [7.65, 4.93, 0.45], "Si106": [1.17, 5.21, 8.08], "Si107": [10.91, 8.87, 6.72], "Si108": [6.04, 3.24, 9.4], "Si109": [2.82, 3.57, 2.73], "Sn110": [8.82, 6.91, 10.03]}}, "gap_in_hse06_ev": 4.17, "gap_in_r2scan_ev": 3.25, "levels": [{"charges": "+1/0", "above_valence_edge_in_hse06_ev": 0.49, "below_conduction_edge_in_hse06_ev": 3.68, "above_valence_edge_in_r2scan_ev": 0.04, "notes_on_hse06": ["Here the spin changes on the atoms beside the Sn, and hardly on the Sn itself."]}, {"charges": "0/−1", "above_valence_edge_in_hse06_ev": 3.47, "below_conduction_edge_in_hse06_ev": 0.7, "above_valence_edge_in_r2scan_ev": 2.68}, {"charges": "−1/−2", "above_valence_edge_in_hse06_ev": 2.38, "below_conduction_edge_in_hse06_ev": 1.79, "above_valence_edge_in_r2scan_ev": 1.74}, {"charges": "0/−2", "above_valence_edge_in_hse06_ev": 2.92, "below_conduction_edge_in_hse06_ev": 1.25, "above_valence_edge_in_r2scan_ev": 2.21}], "vertical_levels": [{"from_charge": "+1", "to_charge": "0", "above_valence_edge_in_hse06_ev": 1.58, "below_conduction_edge_in_hse06_ev": 2.59}, {"from_charge": "−1", "to_charge": "0", "above_valence_edge_in_hse06_ev": 0.83, "below_conduction_edge_in_hse06_ev": 3.34}, {"from_charge": "−1", "to_charge": "−2", "above_valence_edge_in_hse06_ev": 3.74, "below_conduction_edge_in_hse06_ev": 0.44}, {"from_charge": "−2", "to_charge": "−1", "above_valence_edge_in_hse06_ev": 0.69, "below_conduction_edge_in_hse06_ev": 3.48}], "u_by_charge_in_hse06_ev": {"−1": -1.09}, "states_in_hse06": [{"charge": "+1", "unpaired_electrons": 1, "carriers": "on or beside the defect", "lowest_of_the_charges_tried_at_fermi_levels": "below 0.49 eV", "formation_energy_in_r2scan_ev": 4.55, "correction_included_in_hse06_ev": 0.3, "bonds_of_the_added_Sn": "O at 1.93, O at 1.97, N at 1.98, N at 1.99, O at 2.29 Å", "atoms_with_most_spin": [{"atom": "N39", "spin": 0.7, "from_the_added_atom_angstrom": 2.0, "bonds": "Si at 1.78, Si at 1.80, Sn at 1.98 Å"}, {"atom": "N38", "spin": 0.11, "from_the_added_atom_angstrom": 3.4, "bonds": "Si at 1.71, Si at 1.72, Si at 1.75 Å"}], "other_minima": [{"uncorrected_energy_over_this_in_hse06_ev": -0.06, "unpaired_electrons": 1, "carriers": "some trapped elsewhere in the film"}], "unpaired_electrons_tried_in_either_method": [1], "starts": {"HSE06": 4, "r²SCAN": 8}, "largest_force_ev_per_angstrom": 0.015, "relaxed_positions_of_atoms_that_moved_over_0.15_angstrom": {"Hf5": [0.0, 7.0, 2.01], "Hf11": [5.74, 10.82, 10.68], "Hf12": [3.09, 0.39, 5.84], "Hf14": [5.5, 1.09, 2.92], "Hf16": [3.11, 5.02, 10.83], "Hf19": [0.24, 7.97, 9.98], "Hf20": [6.03, 4.23, 3.42], "N25": [6.16, 5.13, 1.58], "N26": [8.45, 5.75, 8.42], "N27": [7.51, 9.68, -0.35], "N29": [4.18, 0.07, 4.17], "N35": [4.42, 6.88, 0.25], "N38": [7.39, 3.72, 10.17], "N39": [7.45, 6.38, 0.0], "N40": [6.26, 3.07, 7.81], "O42": [11.11, 4.97, 7.91], "O43": [0.72, 2.45, 10.94], "O44": [6.6, 7.93, 1.71], "O45": [3.77, 3.91, 6.52], "O48": [11.2, 9.7, 8.05], "O50": [5.95, 3.1, 5.32], "O52": [4.65, 3.93, 10.02], "O53": [4.26, 9.5, 10.71], "O54": [8.63, 5.45, 5.9], "O55": [2.91, 4.18, 1.39], "O58": [7.59, 0.72, 3.59], "O63": [9.36, 8.42, 9.16], "O64": [9.79, 4.63, 10.26], "O66": [6.58, 10.17, 6.36], "O69": [10.43, 7.31, 11.14], "O74": [1.8, 6.95, 2.8], "O82": [7.42, 7.68, 6.89], "O83": [6.33, 10.49, 1.64], "O84": [4.3, 1.22, 1.15], "O86": [5.32, 10.5, 8.68], "O88": [8.79, 9.39, 2.07], "O90": [0.84, 8.69, 1.02], "Si93": [5.92, 6.69, 0.91], "Si96": [8.74, 9.78, 9.83], "Si97": [7.41, 9.29, 1.31], "Si98": [8.7, 4.17, 9.1], "Si101": [5.04, 2.96, 6.66], "Si105": [7.49, 4.71, 0.61], "Si108": [5.92, 3.12, 9.52], "Sn110": [8.92, 6.73, 10.07]}}, {"charge": "0", "unpaired_electrons": 0, "lowest_of_the_charges_tried_at_fermi_levels": "above 0.49 eV and below 2.92 eV", "formation_energy_in_r2scan_ev": 4.6, "bonds_of_the_added_Sn": "N at 1.91, O at 1.96, O at 1.97, N at 1.99, O at 2.39 Å", "unpaired_electrons_tried_in_either_method": [0], "starts": {"HSE06": 1, "r²SCAN": 9}, "largest_force_ev_per_angstrom": 0.01, "relaxed_positions_of_atoms_that_moved_over_0.15_angstrom": {"Hf5": [-0.03, 7.0, 1.98], "Hf11": [5.75, 10.86, 10.69], "Hf14": [5.49, 1.13, 2.96], "Hf20": [6.03, 4.26, 3.37], "N25": [6.15, 5.13, 1.55], "N26": [8.5, 5.74, 8.41], "N27": [7.5, 9.7, -0.33], "N35": [4.48, 6.92, 0.25], "N39": [7.52, 6.46, 0.11], "O43": [0.73, 2.44, 10.94], "O45": [3.81, 3.91, 6.46], "O48": [11.21, 9.7, 8.05], "O50": [5.97, 2.99, 5.27], "O52": [4.69, 3.96, 9.97], "O53": [4.25, 9.55, 10.74], "O54": [8.64, 5.45, 5.89], "O63": [9.33, 8.44, 9.16], "O64": [9.83, 4.6, 10.24], "O66": [6.59, 10.16, 6.38], "O69": [10.46, 7.28, 11.08], "O74": [1.77, 6.96, 2.8], "O83": [6.37, 10.57, 1.65], "O84": [4.29, 1.25, 1.17], "O88": [8.78, 9.4, 2.08], "O90": [0.84, 8.67, 1.01], "Si93": [6.02, 6.74, 0.92], "Si96": [8.73, 9.8, 9.85], "Si97": [7.38, 9.31, 1.34], "Si98": [8.72, 4.17, 9.1], "Si101": [5.06, 2.93, 6.62], "Si105": [7.51, 4.8, 0.56], "Si108": [5.97, 3.14, 9.5], "Sn110": [8.85, 6.77, 10.08]}}, {"charge": "−1", "unpaired_electrons": 1, "carriers": "on or beside the defect", "formation_energy_in_r2scan_ev": 7.28, "correction_included_in_hse06_ev": -0.03, "bonds_of_the_added_Sn": "N at 1.97, N at 2.07, O at 2.09 Å", "atoms_with_most_spin": [{"atom": "Sn110", "spin": 0.54}, {"atom": "N39", "spin": 0.12, "from_the_added_atom_angstrom": 2.0, "bonds": "Si at 1.72, Si at 1.74, Sn at 1.97 Å"}], "unpaired_electrons_tried_in_either_method": [1], "starts": {"HSE06": 1, "r²SCAN": 16}, "largest_force_ev_per_angstrom": 0.014, "relaxed_positions_of_atoms_that_moved_over_0.15_angstrom": {"Hf5": [-0.05, 6.94, 1.87], "Hf9": [2.97, 8.36, 0.53], "Hf10": [9.36, 10.19, 3.81], "Hf11": [5.69, 10.9, 10.68], "Hf14": [5.49, 1.14, 2.94], "Hf16": [3.15, 5.03, 10.82], "Hf18": [9.85, 4.83, 4.26], "Hf19": [0.1, 7.81, 10.02], "Hf20": [6.07, 4.27, 3.38], "N25": [6.26, 5.19, 1.61], "N26": [8.43, 5.77, 8.37], "N27": [7.42, 9.69, -0.37], "N35": [4.43, 6.89, 0.3], "N39": [7.44, 6.61, 0.04], "N40": [6.28, 3.08, 7.81], "O45": [3.8, 3.92, 6.5], "O47": [4.53, 1.43, 6.81], "O48": [11.11, 9.69, 8.07], "O50": [5.98, 3.1, 5.31], "O52": [4.72, 4.0, 9.99], "O53": [4.23, 9.53, 10.73], "O54": [8.74, 5.42, 5.84], "O55": [2.98, 4.17, 1.36], "O57": [11.7, 5.44, 1.49], "O62": [8.1, 8.9, 4.62], "O63": [9.15, 8.37, 9.19], "O64": [10.04, 4.41, 10.14], "O66": [6.67, 10.14, 6.45], "O68": [2.02, 8.76, 9.84], "O69": [10.44, 7.22, 11.1], "O70": [8.86, 4.49, 1.46], "O74": [1.79, 7.06, 2.78], "O82": [7.53, 7.63, 6.84], "O83": [6.36, 10.6, 1.6], "O84": [4.25, 1.26, 1.17], "O85": [5.62, 8.15, 5.23], "O86": [5.29, 10.55, 8.69], "O87": [10.18, 10.21, 5.89], "O88": [8.74, 9.45, 2.04], "O89": [1.83, 6.73, -0.1], "O90": [0.81, 8.68, 0.97], "Si93": [5.98, 6.76, 0.96], "Si97": [7.34, 9.31, 1.31], "Si101": [5.07, 2.97, 6.65], "Si102": [8.8, 6.59, 6.95], "Si108": [6.02, 3.19, 9.54], "Sn110": [7.4, 7.25, 9.38]}}, {"charge": "−2", "unpaired_electrons": 0, "carriers": "on or beside the defect", "lowest_of_the_charges_tried_at_fermi_levels": "above 2.92 eV", "formation_energy_in_r2scan_ev": 9.02, "correction_included_in_hse06_ev": 0.21, "bonds_of_the_added_Sn": "N at 2.03, N at 2.16 Å", "unpaired_electrons_tried_in_either_method": [0, 2], "starts": {"HSE06": 2, "r²SCAN": 30}, "largest_force_ev_per_angstrom": 0.019, "relaxed_positions_of_atoms_that_moved_over_0.15_angstrom": {"Hf1": [3.25, 9.93, 8.85], "Hf2": [8.63, 2.22, 2.76], "Hf3": [7.91, 3.32, 6.25], "Hf5": [0.08, 6.87, 1.79], "Hf6": [10.73, 4.02, 0.73], "Hf9": [2.92, 8.36, 0.47], "Hf10": [9.34, 10.14, 3.74], "Hf11": [5.69, 10.84, 10.6], "Hf12": [3.13, 0.44, 5.8], "Hf14": [5.49, 1.11, 2.84], "Hf16": [3.12, 5.01, 10.87], "Hf18": [9.86, 4.87, 4.26], "Hf19": [-0.06, 7.86, 10.0], "Hf20": [6.08, 4.28, 3.37], "N25": [6.31, 5.24, 1.63], "N26": [8.3, 5.73, 8.31], "N27": [7.42, 9.67, -0.49], "N29": [4.18, 0.09, 4.11], "N31": [2.94, 9.96, 6.8], "N32": [2.25, 4.39, 4.16], "N33": [8.1, 3.74, 4.1], "N35": [4.38, 6.87, 0.31], "N39": [7.28, 6.61, -0.18], "N40": [6.25, 3.07, 7.88], "O45": [3.72, 3.92, 6.64], "O47": [4.61, 1.5, 6.67], "O48": [11.21, 9.86, 7.94], "O50": [5.97, 3.46, 5.43], "O51": [1.86, 2.13, 2.71], "O52": [4.73, 3.96, 10.07], "O53": [4.22, 9.48, 10.65], "O54": [8.78, 5.54, 5.81], "O55": [3.02, 4.12, 1.41], "O56": [10.99, 6.46, 3.78], "O57": [11.8, 5.36, 1.5], "O58": [7.56, 0.7, 3.59], "O59": [7.96, 1.35, 6.52], "O61": [0.8, 8.2, 5.86], "O62": [8.06, 8.87, 4.55], "O63": [9.43, 8.41, 9.12], "O64": [10.05, 4.45, 10.11], "O66": [6.63, 10.2, 6.33], "O67": [4.26, 8.45, 3.15], "O68": [1.99, 8.69, 9.79], "O69": [10.43, 7.16, 11.12], "O70": [8.9, 4.69, 1.44], "O71": [5.94, 1.54, 9.94], "O72": [10.98, 9.05, 3.09], "O74": [1.86, 7.12, 2.8], "O78": [10.14, 7.57, 6.62], "O79": [10.08, 10.46, -0.35], "O80": [4.38, 2.96, 3.32], "O82": [7.63, 7.79, 6.89], "O83": [6.37, 10.58, 1.51], "O84": [4.24, 1.23, 1.11], "O85": [5.67, 8.04, 5.31], "O86": [5.24, 10.61, 8.6], "O87": [10.1, 10.22, 5.82], "O88": [8.74, 9.45, 1.95], "O89": [1.78, 6.66, 0.07], "O90": [0.79, 8.71, 0.91], "Si93": [5.95, 6.77, 0.91], "Si96": [8.72, 9.69, 9.74], "Si97": [7.37, 9.28, 1.18], "Si101": [5.06, 3.07, 6.71], "Si102": [8.82, 6.68, 7.01], "Si105": [7.61, 5.07, 0.5], "Si107": [10.89, 9.0, 6.6], "Si108": [6.04, 3.16, 9.61], "Si109": [2.87, 3.48, 2.86], "Sn110": [6.56, 6.79, 9.03]}}]}